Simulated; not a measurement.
{"formula": "Rb5AuSb2", "space_group": "R-3m", "property": "orbital make-up of the electronic states", "method": {"name": "r²SCAN+rVV10, with Löwdin's projections of the states", "program": "our DFT code", "known_error": "In our tests on 61 crystals, our DFT code and VASP agreed within 0.05 eV on a centre and 1 point on a share nine times in ten, but another choice of orbitals often changes a share by 10 to 60% of itself, and typically moves a centre by 0.1 eV, or by 0.3 for an early metal's d and 0.7 for a metal's p."}, "notes": ["Our DFT code projects the states on free atoms' orbitals, made orthogonal by Löwdin's method, and our own script averages over energy, so counts and shares are approximate.", "A shell's centre is the mean energy of the middle 80% of its filled states, over all its element's atoms, and its marks are the means around their 10% and 90% points. Its count includes its share of the bonds, so a formally empty shell has one too.", "Energies are from the valence-band top, and states are counted down to −12 eV, or −17 for Rb 4p, Sb 5s and Sb 5p. A shell may have gaps between its marks, so its centre is a mean and needn't be a level. Weight in a distant band can pull a mark far out, and the centre too.", "The shares of the highest filled and the lowest empty state are means over any states that are degenerate with them. Those within 0.3 eV can differ, since a flatter band nearby can outweigh that state.", "These states are calculated without spin–orbit coupling, which would split Au 5d, Rb 4p and Sb 5p.", "The remaining notes are on the crystal's structure and ground state.", "The gap in r²SCAN+rVV10 is typically 20 to 30% too narrow, by our tests."], "caution": "Some of these results are doubtful; see the notes after them.", "values": {"filled_shells": {"Rb 4p": {"electrons_per_atom": 6.0, "centre_eV": -12.38, "lower_mark_eV": -13.0, "upper_mark_eV": -12.0}, "Au 5d": {"electrons_per_atom": 9.8, "centre_eV": -3.73, "lower_mark_eV": -4.0, "upper_mark_eV": -3.3}, "Sb 5s": {"electrons_per_atom": 1.8, "centre_eV": -8.09, "lower_mark_eV": -8.5, "upper_mark_eV": -6.0}, "Sb 5p": {"electrons_per_atom": 4.6, "centre_eV": -0.88, "lower_mark_eV": -3.0, "upper_mark_eV": -0.1}}, "shares_within_0.3_eV_of_the_valence_band_top_percent": {"Sb 5p": 83, "Au 5d": 7, "the rest": 10}, "shares_within_0.3_eV_of_the_conduction_band_bottom_percent": {"Sb 5s": 24, "Sb 5p": 9, "Au 5d": 4, "the rest": 63}, "shares_of_the_highest_filled_state_percent": {"Sb 5p": 88, "Au 5d": 7, "the rest": 5}, "shares_of_the_lowest_empty_state_percent": {"Sb 5s": 28, "Au 5d": 5, "Sb 5p": 2, "the rest": 64}}, "structure": {"cell": {"a": 6.137, "c": 29.273}, "sites": [["Rb", "3a", 0, 0, 0], ["Rb", "6c", 0, 0, 0.1365], ["Rb", "6c", 0, 0, 0.2837], ["Au", "3b", 0, 0, 0.5], ["Sb", "6c", 0, 0, 0.4096]], "relaxed_in": "r²SCAN+rVV10", "starting_structure": "a calculated one from the Alexandria database"}, "ground_state": {"method": "r²SCAN+rVV10", "program": "our DFT code", "energy_above_hull_meV_per_atom": 0, "magnetic_order": "none"}, "notes_on_the_results": {"notes": ["The highest energy at which Rb 4p holds most of the states is −11.95 eV, and the next band begins 3.30 eV above that.", "The rest of the states lies in shells that aren't named, such as most elements' outer s, or in no orbital, as between the atoms. At the conduction-band bottom it is so large that the named shells are a poor description. Most metals' empty p shells aren't projected on, so their neighbours' counts and shares take in part of that weight."]}, "run_times": {"this_property": ["Our DFT code, r²SCAN+rVV10 single point with density of states (8 atoms, 5×5×5 k-mesh, 11×11×11 k-mesh for the density of states): 17 s on 16 vCPUs (AMD EPYC)."]}}